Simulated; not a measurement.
{"formula": "TiNb5Ir2", "space_group": "P-4m2", "property": "electron–phonon coupling and superconductivity", "method": {"name": "Harmonic phonons and their coupling to the electrons by linear response in PBEsol, with spin–orbit coupling, and then the isotropic Eliashberg equations, with an assumed μ* of 0.13, the conventional value (arXiv:cond-mat/9604124), which we take at the phonons' root mean square energy", "program": "dft", "known_error": "In our tests on 11 heavy superconductors it gave 0.4 to 3.4 times the measured transition temperatures, and typically 0.8 times."}, "notes": ["The mesh of phonons stands for a supercell 15 Å wide. The electrons' smearing of 0.4 eV, with which the phonons were calculated, can hide a weak charge-density wave. For the sums over the Fermi surface, the phonons and their coupling were interpolated onto a much denser mesh.", "The anisotropic transition temperature is from equations that let the gap vary over the Fermi surface, and follow the density of states away from the Fermi level.", "A transition temperature of zero means that none was found down to 0.1 K.", "Our own script gets the gap at 0 K, which is Δ and not 2Δ, from the isotropic transition by Mitrović's fit, the coherence length from that gap, and the penetration depth from λ and the plasma energy, as means over directions for a crystal without defects.", "It's in PBEsol since we don't run r²SCAN's linear response with spin–orbit coupling."], "caution": "Some of these results are doubtful; see the notes after them.", "values": {"electron_phonon_coupling_lambda": 0.35, "lambda_by_the_element_that_moves": {"Ti": 0.04, "Nb": 0.22, "Ir": 0.08}, "three_lowest_branches_share_of_lambda_percent": 11, "most_strongly_coupled_share_of_the_zone_that_gives_half_of_lambda_percent": 47, "superconducting_temperature_K": 0.1, "superconducting_temperature_at_other_mu_star_K": {"0.10": 0.34, "0.16": 0}, "superconducting_temperature_anisotropic_K": 0.0, "superconducting_temperature_by_mcmillans_formula_K": 0.11, "superconducting_temperature_by_allen_and_dynes_formula_K": 0.11, "superconducting_gap_meV": 0.015, "london_penetration_depth_nm": 57, "coherence_length_nm": 4300, "sommerfeld_coefficient_with_phonon_enhancement_mJ_per_K2_per_mol_of_formula_units": 14, "states_of_both_spins_at_fermi_level_per_eV_per_atom": 0.57, "plasma_energy_eV": 4.0, "root_mean_square_fermi_speed_1e6_m_per_s": 0.42, "coupling_weighted_logarithmic_mean_phonon_energy_meV": 20, "coupling_weighted_root_mean_square_phonon_energy_meV": 22, "lambda_times_mean_square_phonon_energy_meV2": 170, "phonon_energy_below_which_half_of_lambda_lies_meV": 20, "highest_phonon_energy_meV": 41}, "structure": {"cell": {"a": 5.129, "c": 5.108}, "sites": [["Ti", "1a", 0, 0, 0], ["Nb", "1d", 0, 0, 0.5], ["Nb", "4k", 0.2494, 0.5, 0.2464], ["Ir", "2g", 0, 0.5, 0.7494]], "relaxed_in": "r²SCAN", "starting_structure": "a calculated one from the Open Quantum Materials Database"}, "ground_state": {"method": "r²SCAN", "program": "dft", "energy_above_hull_meV_per_atom": 0, "magnetic_order": "none"}, "notes_on_the_results": {"notes": ["The values aren't for the structure given, but for the one to which it relaxes again in PBEsol without spin–orbit coupling, where its volume is 2.1% smaller.", "With an eighth of the points on the mesh for the Fermi surface, λ comes out within 1%, and the transition within 0.1 K. The full mesh's density of states is within 3% of the converged one. The phonons' own mesh wasn't refined. The phonons were calculated directly at none of the wavevectors that would double the primitive cell, so an instability there could be missed."]}, "run_times": {"this_property": ["PBEsol single point, 2 runs (8 atoms): 4 s (5×5×5 k-mesh) and 20 s (686 k-points) on 4 vCPUs (Intel Xeon).", "PBEsol relaxation (8 atoms, 250 k-points, 5 steps): 11 s on 4 vCPUs (Intel Xeon).", "PBEsol+SOC DFPT electron–phonon coupling with its ground state, Boltzmann resistivity and Eliashberg equations (8 atoms, 6×6×6 k-mesh, 3×3×3 q-mesh, 16×16×16 fine k- and q-mesh): 43 min on 60 vCPUs (Intel Xeon).", "Together these used 43 vCPU-hours."]}}